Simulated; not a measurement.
{"formula": "Sr3ScTi2O9", "space_group": "P-3m1", "property": "magnetic ordering temperature, exchange couplings and magnons", "method": {"name": "r²SCAN linear response, with a classical Monte Carlo", "program": "The DFT code and UppASD 6.0.2"}, "notes": ["These values belong to the calculated collinear order, which may well not be the real one, and another order would have others.", "The spins are turned slightly, with all the electrons free to relax, and the energy is mapped on E = −Σ J e·e over pairs of unit vectors, so a positive J favours parallel spins.", "The Curie–Weiss temperature is much rougher than an ordering temperature, and can have the wrong sign where couplings compete.", "A coupling's neighbours are the number of such pairs that an atom of its first site has, on average.", "An element's sites are numbered as they come in the structure.", "The remaining notes are on the crystal's structure and ground state.", "r²SCAN can give a metal moments that are too large, or that the real one lacks, and can choose the wrong order."], "caution": "Some of these results are doubtful; see the notes after them.", "structure": {"cell": {"a": 5.615, "c": 6.89}, "sites": [["Sr", "1a", 0, 0, 0], ["Sr", "2d", "1/3", "2/3", 0.3293], ["Sc", "1b", 0, 0, 0.5], ["Ti", "2d", "1/3", "2/3", 0.8314], ["O", "3e", 0.5, 0, 0], ["O", "6i", 0.1716, 0.8284, 0.6752]], "relaxed_in": "r²SCAN", "starting_structure": "a calculated one from the Alexandria database"}, "values": {"curie_temperature_K": 59, "mean_field_temperature_K": 91, "curie_weiss_temperature_K": 91, "model_keeps_the_order": true, "magnon_bandwidth_meV": 670, "mean_spins_with_what_they_induce_μB": {"O1": 0.13, "O2": 0.09}, "chief_couplings": [{"pair": "O2–O2", "distance_Å": 2.73, "neighbours": 2, "J_meV": 1.82}, {"pair": "O2–O2", "distance_Å": 2.89, "neighbours": 2, "J_meV": 1.63}, {"pair": "O2–O2", "distance_Å": 2.93, "neighbours": 2, "J_meV": 1.35}, {"pair": "O1–O2", "distance_Å": 2.75, "neighbours": 4, "J_meV": 2.52}, {"pair": "O1–O2", "distance_Å": 3.9, "neighbours": 2, "J_meV": 2.15}, {"pair": "O1–O2", "distance_Å": 3.96, "neighbours": 4, "J_meV": 1.53}, {"pair": "O1–O1", "distance_Å": 2.81, "neighbours": 4, "J_meV": 2.94}, {"pair": "O1–O1", "distance_Å": 5.62, "neighbours": 4, "J_meV": 1.5}, {"pair": "O1–O1", "distance_Å": 5.62, "neighbours": 2, "J_meV": 0.16}]}, "ground_state": {"method": "r²SCAN", "program": "dft", "energy_above_hull_meV_per_atom": 38, "magnetic_order": "ferromagnetic", "kind_of_order_is_decided_in_this_method": false}, "notes_on_the_results": {"notes": ["No d or f shell in it has a moment of over 0.25 μB, so the model takes the atoms with the largest moments for its spins. Such moments needn't act as rigid spins, so its temperatures may be far off.", "An oxide or a halide without a gap is often a false metal, whose couplings can be far from the real crystal's.", "In this calculation it is a metal.", "All of one atom's couplings add up to: O1 +28.2, O2 +20.4 meV. The model fades them out between 12 and 24 Å, and each sum is of the faded ones, though the chief couplings are given whole.", "In the model this order is stable against every small turn, so no spiral, canting or other order lies lower.", "Moments this small change their size as they turn, which the model leaves out, so the temperatures may be wrong by a factor of two or more. Couplings that oppose this order cancel 45% of those that favour it. The Monte Carlo's figure is sensitive to errors in that share.", "The magnons are from linear spin-wave theory without anisotropy, and the stiffness D of ħω = Dq² is 213 meV Å², the geometric mean of three principal values that run from 170 to 240. That is an exchange stiffness A of 0.42 pJ/m. But the long waves depend too much on distant couplings for that to be given as a value. The higher magnons would be broadened by the electrons' spin flips. The model holds these small moments at a fixed size, so its magnons may be far off.", "The response is on a k-mesh of 525 points, with a smearing of 0.1 eV.", "A metal's distant couplings converge slowly. In our test on 142 metals of up to 16 atoms, by the force theorem, a k-mesh 1.5 times as fine, with the couplings faded out by 36 Å, changed the mean-field temperature by a median 1%. It changed those stiffnesses and magnon speeds that we would give as values by a median 3%, and one in ten by over 14%, and it reversed the order's stability against small turns in 9 of the metals.", "The remaining notes are on the crystal's structure and ground state.", "The magnetic order is undecided, since the lowest states are too close to rank with confidence.", "The ground state's Fermi level lies about 0.3 eV below a gap of about 2.8 eV, with 1 hole between them for every 15 atoms. The crystal's carriers and moments are those of holes in its anions' p bands. A functional without exact exchange spreads such holes too far, and so can a hybrid on the same symmetric structure. A real crystal would probably trap them, on single anions or in bonds between two, and not be a magnetic metal."]}, "run_times": {"this_property": ["r²SCAN single point (15 atoms, 100 k-points, spin-polarised, light settings): 11 s on 4 vCPUs (AMD EPYC).", "r²SCAN single point with exchange couplings (15 atoms, 525 k-points, spin-polarised): 7.6 min on 8 vCPUs (Intel Xeon).", "UppASD, classical Heisenberg Monte Carlo temperature scan with the model's ground state and spin waves (9 spins and 12,432 couplings per cell, supercells of some thousands of spins): 6.4 min on 4 vCPUs (Intel Xeon).", "Together these used 87 vCPU-minutes."]}}